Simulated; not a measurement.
{"formula": "RbTl2Br4", "space_group": "P2/m", "property": "effective masses", "method": {"name": "r²SCAN+rVV10 without spin–orbit coupling or phonons, as the bare bands' conductivity masses, averaged over each edge's carriers at 300 K", "program": "The DFT code and BoltzTraP2 26.3.1"}, "notes": ["A carrier's mass is the harmonic mean over directions.", "The distance to the next band is the least at one k-point, among the states within 0.1 eV of the edge.", "The moments are held in their order, which a real crystal may have lost at 300 K. Another order, even of nearly the same energy, can halve or double a heavy mass.", "The remaining notes are on the crystal's structure and ground state.", "r²SCAN+rVV10 can choose the wrong magnetic order, or give one to a crystal that really has none."], "caution": "Some of these results are doubtful; see the notes after them.", "values": {"electron_mass_mₑ": 3.3, "electron_masses_by_direction_mₑ": {"along [10−1]": 2.3, "at 2° from [101]": 3.9, "along b": 4.4}, "electron_density_of_states_mass_mₑ": 2.6, "effective_density_of_conduction_states_at_300_K_per_cm3": 1e+20, "distance_to_the_next_conduction_band_of_its_spin_eV": 2.97, "hole_mass_mₑ": 2.1, "hole_masses_by_direction_mₑ": {"along b": 0.74, "at 8° from [10−1]": 30, "at 12° from [101]": 37}, "hole_density_of_states_mass_mₑ": 7.3, "effective_density_of_valence_states_at_300_K_per_cm3": 4.9e+20, "distance_to_the_next_valence_band_of_its_spin_eV": 0.66}, "structure": {"cell": {"a": 7.946, "b": 4.64, "c": 8.414, "beta": 108.52}, "sites": [["Rb", "1a", 0, 0, 0], ["Tl", "1f", 0, 0.5, 0.5], ["Tl", "1g", 0.5, 0, 0.5], ["Br", "2m", 0.2026, 0, 0.6978], ["Br", "2n", 0.2299, 0.5, 0.2791]], "relaxed_in": "r²SCAN+rVV10", "starting_structure": "a calculated one from the Alexandria database"}, "ground_state": {"method": "r²SCAN+rVV10", "program": "dft", "energy_above_hull_meV_per_atom": 121, "magnetic_order": "antiferromagnetic"}, "notes_on_the_results": {"notes": ["The gap of these bands, 0.14 eV, is well under HSE06's, 0.58, so their edges may be other states than the real ones, or have other shapes.", "The magnetic cell is twice as large as the crystal's primitive cell. That folds the bands, so the next band can be the same one, brought from another wavevector.", "The remaining notes are on the crystal's structure and ground state.", "In r²SCAN+rVV10, a gap as narrow as this crystal's is often half the real one, or less.", "By the formula's charges, its Tl has a partly filled s shell, so in the real crystal those ions may split into two valences, and have no moments. In our tests the lowest forms of BaBiO₃, SrBiO₃ and BiO₂ had two Bi sites and no moments."], "on_the_method": {"known_error": "We have no test on magnets or on bands as narrow as its electrons', whose masses depend strongly on the functional, and whose real carriers often hop as small polarons."}}, "run_times": {"this_property": ["r²SCAN+rVV10 single point with band energies, 6 runs (14 atoms, 4×4×4 k-mesh, spin-polarised): from 12 s (bands at 1 k-point) to 1.7 min (bands at 242 k-points) on 16 vCPUs (Intel Xeon), summing to 5.8 min.", "BoltzTraP2, band interpolation and Boltzmann transport (14 atoms, 4 bands, 496 irreducible k-points): 5 s on 4 vCPUs (AMD EPYC).", "Together these used 93 vCPU-minutes."]}}